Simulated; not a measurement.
{"formula": "SrCuSi4O10", "space_group": "P4/ncc", "property": "band gap", "method": {"name": "HSE06, without phonons or spin–orbit coupling", "program": "dft", "known_error": "In our tests on nine magnetic oxides of copper, HSE06's gap was always wider than the measured one, by 1.4 eV on average."}, "notes": ["The least direct gap is taken within one spin.", "Excitations within a partly filled d shell can absorb light far below this gap.", "The remaining notes are on the crystal's structure and ground state.", "r²SCAN can choose the wrong magnetic order, or give one to a crystal that really has none."], "caution": "The crystal's structure or ground state is in some doubt; see the notes after the results.", "structure": {"origin_choice": 2, "cell": {"a": 7.378, "c": 15.669}, "sites": [["Sr", "4b", 0.75, 0.25, 0], ["Cu", "4c", 0.25, 0.25, 0.0887], ["Si", "16g", 0.008, 0.069, 0.3495], ["O", "8f", 0.5341, 0.4659, 0.25], ["O", "16g", -0.0013, 0.2132, 0.8695], ["O", "16g", 0.0158, 0.1356, 0.0863]], "relaxed_in": "r²SCAN", "starting_structure": "a measured one from the Crystallography Open Database"}, "values": {"band_gap_eV": 4.7, "gap_type": "between opposite spins", "valence_top_at": "Γ", "conduction_bottom_at": "M", "least_direct_gap_eV": 5.38, "least_direct_gap_at": "Γ", "sizes_of_the_largest_moments_within_atomic_spheres_μB": {"Cu": 0.77}}, "ground_state": {"method": "r²SCAN", "program": "dft", "energy_above_hull_meV_per_atom": 5, "band_gap_eV": 2.16, "magnetic_order": "ferromagnetic", "kind_of_order_is_decided_in_this_method": false}, "notes_on_the_results": {"notes": ["The valence top is in the majority spin, and the conduction bottom in the other.", "The remaining notes are on the crystal's structure and ground state.", "The magnetic order is undecided, since the lowest states are too close to rank with confidence."]}, "run_times": {"this_property": ["HSE06 single point with band energies (64 atoms, 8 k-points, bands at 4 k-points, spin-polarised): 88 s on 32 vCPUs (AMD EPYC)."]}}